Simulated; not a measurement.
{"formula": "LaPtAl", "space_group": "Pnma", "property": "relaxed structure and formation energy", "method": {"name": "r²SCAN", "program": "our DFT code", "known_error": "On alloys and other crystals with few anions or none in our tests, it missed measured formation enthalpies by 0.05 eV per atom and volumes by 1.5% on average."}, "notes": ["A learned potential took the relaxation's first steps, and DFT finished it. No distortion of lower symmetry was looked for, except any that an order of spins or orbitals brings, so the crystal may be unstable against one.", "The values with spin–orbit coupling rest on a further run, with no atom moved. All the others leave it out. In our tests on six compounds, our DFT code and VASP differed by 0.01 eV per atom on average in the coupling's effect on the formation energy.", "The hull is built from a list of measured and predicted phases of these elements, in the same method. Most of those were relaxed by a learned potential and then loosely by DFT, which in a few left the potential's cell as it was.", "In our tests the cohesive energies of 22 transition metals missed by 0.4 eV per atom on average, and a compound carries its elements' errors in proportion.", "The states at the Fermi level are averaged over about 0.1 eV.", "The formation energy is relative to double hcp La, fcc Pt and fcc Al."], "structure": {"cell": {"a": 7.298, "b": 4.567, "c": 7.838}, "sites": [["La", "4c", 0.0384, 0.25, 0.1755], ["Pt", "4c", 0.2874, 0.25, 0.8822], ["Al", "4c", 0.1383, 0.25, 0.5659]], "relaxed_in": "r²SCAN", "before_relaxation": {"source": "a calculated one from the Materials Project", "space_group": "Pnma", "cell": {"a": 7.312, "b": 4.578, "c": 7.784}, "sites": [["La", "4c", 0.0396, 0.25, 0.1741], ["Pt", "4c", 0.2892, 0.25, 0.881], ["Al", "4c", 0.139, 0.25, 0.5665]]}}, "values": {"formation_energy_eV_per_atom": -1.125, "energy_above_hull_meV_per_atom": 0, "cohesive_energy_eV_per_atom": 5.53, "band_gap_eV": 0.0, "states_at_fermi_level_per_eV_per_atom": 0.42, "unenhanced_sommerfeld_coefficient_mJ_per_K2_per_mol_of_atoms": 1.0, "density_g_per_cm3": 9.18, "volume_Å3_per_atom": 21.77, "magnetic_order": "none", "formation_energy_with_spin_orbit_eV_per_atom": -1.115, "band_gap_with_spin_orbit_eV": 0.0, "states_at_fermi_level_with_spin_orbit_per_eV_per_atom": 0.43, "dimensions_of_bonding": 3, "is_polar": false, "nearest_neighbours_Å": {"Pt–Al": 2.59, "La–Pt": 2.93}, "neighbours": {"La": "5 Pt (1 at 2.93, 2 at 3.07 and 2 at 3.33 Å), 6 Al at 3.15 to 3.48 Å and 4 La (2 at 3.62 and 2 at 3.83 Å)", "Pt": "4 Al (1 at 2.59, 1 at 2.71 and 2 at 2.75 Å) and 5 La (1 at 2.93, 2 at 3.07 and 2 at 3.33 Å)", "Al": "4 Pt (1 at 2.59, 1 at 2.71 and 2 at 2.75 Å), 6 La at 3.15 to 3.48 Å and 2 Al at 3.22 Å [distorted cuboctahedron]"}, "lowest_mixture_of_other_formulas": [{"formula": "LaPtAl2", "space_group": "Cmcm", "share_of_atoms": 0.4, "formation_energy_eV_per_atom": -1.019, "structure_is_by_analogy": true}, {"formula": "La3Pt4Al4", "space_group": "Immm", "share_of_atoms": 0.367, "formation_energy_eV_per_atom": -1.185, "structure_is_from": "Alexandria"}, {"formula": "La4Pt3", "space_group": "R-3c", "share_of_atoms": 0.233, "formation_energy_eV_per_atom": -1.126, "structure_is_from": "Alexandria"}], "energy_above_that_mixture_meV_per_atom": -21}, "notes_on_the_results": {"notes": ["Another structure of this formula, one built by analogy with a form of LaPtIn, in space group P-62m, lies 14 meV per atom above the crystal.", "The relaxed crystal is itself among the listed phases, one from the Materials Project, and the Materials Project or the COD lists a sample in its space group.", "No lower state came from starting with parallel or opposed spins."]}, "run_times": {"relaxation_and_ground_state": ["Our DFT code, r²SCAN single point, 8 runs (12 atoms): from 9 s (128 k-points, light settings) to 97 s (128 k-points, spin-polarised, light settings) on 4 vCPUs (AMD EPYC), summing to 5.5 min.", "Our DFT code, r²SCAN single point, 3 runs (spin-polarised, light settings): from 16 s (12 atoms, 128 k-points) to 49 s (24 atoms, 64 k-points) on 16 vCPUs, summing to 86 s.", "Our DFT code, r²SCAN relaxation (12 atoms, 160 k-points, 9 steps): 48 s on 16 vCPUs (AMD EPYC).", "Our DFT code, r²SCAN single point with band energies (12 atoms, 168 k-points, bands at 170 k-points): 11 s on 16 vCPUs (AMD EPYC).", "Our DFT code, r²SCAN single point with density of states (12 atoms, 64 k-points, 512-point k-mesh for the density of states): 14 s on 16 vCPUs (AMD EPYC).", "Our DFT code, r²SCAN+SOC single point with density of states (12 atoms, 64 k-points, 512-point k-mesh for the density of states): 90 s on 16 vCPUs (AMD EPYC).", "Together these used 88 vCPU-minutes."]}}